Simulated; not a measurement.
{"formula": "Mg2SCl2", "space_group": "P-3m1", "property": "relaxed structure and formation energy", "method": {"name": "r²SCAN+rVV10", "program": "dft", "known_error": "On layered crystals in our tests, it missed measured formation enthalpies by 0.08 eV per atom and volumes by 1.9% on average. Its competing phases and elements may have used any of our builds. Put on one zero, their energies agreed within 0.13 meV per atom in nine of ten, but about one magnetic run in fifty ended in another state."}, "notes": ["A learned potential took the relaxation's first steps, and DFT finished it. No distortion of lower symmetry was looked for, except any that an order of spins or orbitals brings, so the crystal may be unstable against one.", "The hull is built from a list of measured and predicted phases of these elements, in the same method. Most of those were relaxed by a learned potential and then loosely by DFT, which in a few left the potential's cell as it was.", "The formation energy is relative to hcp Mg, orthorhombic S₈ and Cl₂ molecules.", "Our list of phases has no other structure of this formula, so none was compared.", "The gap in r²SCAN+rVV10 is typically 20 to 30% too narrow, by our tests."], "values": {"formation_energy_eV_per_atom": -2.014, "energy_above_hull_meV_per_atom": 3, "cohesive_energy_eV_per_atom": 3.88, "band_gap_eV": 4.67, "gap_is_direct": false, "least_direct_gap_eV": 5.01, "density_g_per_cm3": 2.48, "volume_Å3_per_atom": 20.3, "magnetic_order": "none", "dimensions_of_bonding": 2, "is_polar": false, "nearest_neighbours_Å": {"Mg–Cl": 2.5, "Mg–S": 2.59}, "neighbours": {"Mg": "3 Cl at 2.50 Å and 3 S at 2.59 Å [MgCl₃S₃ octahedron]", "S": "6 Mg at 2.59 Å", "Cl": "3 Mg at 2.50 Å"}, "shortest_distances_of_other_pairs_Å": {"Mg–Mg": 3.65}, "lowest_mixture_of_other_formulas": [{"formula": "MgCl2", "space_group": "R-3m", "share_of_atoms": 0.6, "formation_energy_eV_per_atom": -2.229, "structure_is_from": "the Materials Project"}, {"formula": "MgS", "space_group": "Fm-3m", "share_of_atoms": 0.4, "formation_energy_eV_per_atom": -1.699, "structure_is_from": "the Materials Project"}], "energy_above_that_mixture_meV_per_atom": 3}, "structure": {"cell": {"a": 3.647, "c": 8.812}, "sites": [["Mg", "2d", "1/3", "2/3", 0.1712], ["S", "1a", 0, 0, 0], ["Cl", "2d", "1/3", "2/3", 0.6751]], "relaxed_in": "r²SCAN+rVV10", "before_relaxation": {"source": "a calculated one from the Alexandria database", "space_group": "P-3m1", "cell": {"a": 3.684, "c": 9.627}, "sites": [["Mg", "2d", "1/3", "2/3", 0.1576], ["S", "1a", 0, 0, 0], ["Cl", "2d", "1/3", "2/3", 0.7005]]}}, "notes_on_the_results": {"notes": ["Through its 3 S and 3 Cl, Mg shares edges with 9 Mg, and corners with 3 Mg (Mg–S–Mg 180°).", "The strongest bonds, judged by their lengths, form layers, and the shortest contact between those is Cl–Cl at 3.74 Å.", "No moments survive from a start with parallel spins.", "The band gap is indirect, from Γ to M. The least direct gap lies at Γ."]}, "run_times": {"relaxation_and_ground_state": ["The learned potential PET-MAD, first guess at the structure, which DFT may not use (5 atoms): 12 s on 4 vCPUs (Intel Xeon).", "r²SCAN+rVV10 single point (5 atoms, 144 k-points, spin-polarised): 7 s on 4 vCPUs (Intel Xeon 6975P-C).", "r²SCAN+rVV10 relaxation, 2 runs (5 atoms): 6 s (450 k-points, 2 steps) and 9 s (144 k-points, 7 steps) on 4 vCPUs (Intel Xeon 6975P-C).", "r²SCAN+rVV10 single point with band energies, 3 runs (5 atoms, 144 k-points): from 4 s (bands at 26 k-points) to 7 s (bands at 15 k-points) on 4 vCPUs, summing to 18 s.", "Together these used 3.5 vCPU-minutes."]}}